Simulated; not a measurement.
{"material": "amorphous Al₀.₆Ta₀.₄O₁.₉ on Ge", "family": "amorphous insulators on silicon, germanium and other cubic channels", "design": {"channel": "Ge", "host": "Al", "guest": "Ta", "share": 0.4, "nitrogen": 0}, "what": "one periodic stack of amorphous Al₀.₆Ta₀.₄O₁.₉ and Ge(001), with two interfaces", "formula": "Al29Ta19Ge88O107", "method": "A stack is periodic, with two abrupt interfaces on Ge(001), and has no native oxide, interlayer, hydrogen or fixed charge. The insulator has just enough extra anions to take the electrons of the faces' cut bonds. The insulator was melted and quenched between the faces by the learned potential PET-MAD, with every mass set to 25 u, under restraints that keep the channel whole, its back bonds free of anions, the anions apart and the film unpolarised. Then r²SCAN relaxed it for up to about eight steps at one k-point, with the channel's inner planes held, and lined up the two sides by the potentials at their atoms. The insulator's edges are medians over 6 cells of the glass alone, which PET-MAD quenched and r²SCAN relaxed. They are from PBE0 with 1/ε∞ of exact exchange, in one snapshot of PET-MAD's zero-point and 300 K vibrations. The channel's edges are HSE06's at r²SCAN's lattice, with the valence edge raised as spin–orbit coupling raises r²SCAN's. The code is our DFT code, but for the channel's lattice and spin–orbit shift and the glass's ε∞, which are VASP's.", "check_against_measurements": {"summary": "This method failed its check, against internal photoemission from one group on 12 channels and photoemission from seven groups on silicon. Between channels, a change in the insulator's conduction edge over the channel's valence edge was 0.68 eV off (root mean square), where 0.5 was allowed and predicting no change gives 0.70. A change of insulator was 0.69 eV off for electrons, against 0.64, and 0.87 for holes, against 0.92. Without silica, both were about twice as far off as predicting no change. Against internal photoemission, the conduction edges of insulators other than silica lay 0.5 eV too low on silicon, on average, and 0.5 eV too high on germanium. Barriers for holes were 0.7 eV too high on average, and Al₂O₃'s and HfO₂'s on silicon 0.9 to 2.3 eV too high. Nine of the alloy channels weren't compared, SiGe among them. The channel's gap, which the barrier for electrons subtracts, is unchecked, as are the density, the permittivity and the bonds.", "properties": {}}, "caveats": ["The potential feels no long-range field, and it sets where the ions near the interface end up, and so the interface's dipole. Melting eight pairs again in r²SCAN moved their mean barriers by up to 0.7 eV, and the standard errors leave that out.", "A stack has a gap if r²SCAN gives it over 0.3 eV at its one k-point. The others are averaged in, and the mean is unsound if they are the majority.", "By our own rule, a cell is partly crystallised if its cations' strongest Bragg peak is over half a perfect crystal's. Glassy ones have 0.15 to 0.4 of it, and some lie between.", "The hybrid's gaps of these glasses can miss those of real films by about 2 eV either way. Silica's is 9.9 eV against a measured 8.9 (Afanas'ev and Stesmans, 2000)."], "against_photoemission": "This very pair wasn't compared. In the check's Al₂O₃ on Ge, the insulator's conduction edge over the channel's valence edge is 0.58 eV above one group's measured value, and the barrier for holes is 0.48 eV above what follows from that group's gap of the insulator. This design may miss by another amount.", "this_stack": {"electron_barrier_ev": 2.236, "hole_barrier_ev": 3.633, "r2scan_gap_at_one_k_point_ev": 0.964}, "mean_of_all_stacks": {"electron_barrier_ev": 2.31, "hole_barrier_ev": 3.56, "percent_with_a_gap": 100.0}, "partly_crystallised": false, "strongest_bragg_peak_of_the_cations": 0.248, "mean_atom_of_the_channel_faces": {"bonds_to_insulator_anions": 2.0, "bonds_to_insulator_cations": 0.062, "bonds_along_the_face": 0.0, "share_with_under_four_bonds": 0.0}, "largest_force_left_ev_angstrom": 0.043, "quench_ps": 14.4, "structure_from_learned_potential": {"lattice_angstrom": [[11.361, 0.0, 0.0], [0.0, 11.361, 0.0], [0.0, 0.0, 32.714]], "sites_fractional": [["Ge", 0.0281, 0.02, 0.4253], ["Ge", 0.2255, 0.237, 0.438], ["Ge", 0.0376, 0.5338, 0.4406], ["Ge", 0.236, 0.7524, 0.4297], ["Ge", 0.5231, 0.0136, 0.4279], ["Ge", 0.7345, 0.232, 0.4322], ["Ge", 0.5326, 0.5293, 0.437], ["Ge", 0.7364, 0.7447, 0.4359], ["Ge", 0.1269, 0.3832, 0.3943], ["Ge", 0.3745, 0.1361, 0.3929], ["Ge", 0.1291, 0.8785, 0.3835], ["Ge", 0.3836, 0.6296, 0.3938], ["Ge", 0.6283, 0.3826, 0.3922], ["Ge", 0.8792, 0.1323, 0.3887], ["Ge", 0.6304, 0.8709, 0.3875], ["Ge", 0.8827, 0.6282, 0.3963], ["Ge", 0.0047, 0.2594, 0.3479], ["Ge", 0.2589, 0.0076, 0.3465], ["Ge", 0.9969, 0.7486, 0.3473], ["Ge", 0.2555, 0.5027, 0.3499], ["Ge", 0.5025, 0.2561, 0.3487], ["Ge", 0.7546, 0.0025, 0.3469], ["Ge", 0.4995, 0.75, 0.3469], ["Ge", 0.7579, 0.5039, 0.3497], ["Ge", 0.125, 0.125, 0.3039], ["Ge", 0.375, 0.375, 0.3039], ["Ge", 0.125, 0.625, 0.3039], ["Ge", 0.375, 0.875, 0.3039], ["Ge", 0.625, 0.125, 0.3039], ["Ge", 0.875, 0.375, 0.3039], ["Ge", 0.625, 0.625, 0.3039], ["Ge", 0.875, 0.875, 0.3039], ["Ge", 0.0, 0.0, 0.2605], ["Ge", 0.25, 0.25, 0.2605], ["Ge", 0.0, 0.5, 0.2605], ["Ge", 0.25, 0.75, 0.2605], ["Ge", 0.5, 0.0, 0.2605], ["Ge", 0.75, 0.25, 0.2605], ["Ge", 0.5, 0.5, 0.2605], ["Ge", 0.75, 0.75, 0.2605], ["Ge", 0.125, 0.375, 0.2171], ["Ge", 0.375, 0.125, 0.2171], ["Ge", 0.125, 0.875, 0.2171], ["Ge", 0.375, 0.625, 0.2171], ["Ge", 0.625, 0.375, 0.2171], ["Ge", 0.875, 0.125, 0.2171], ["Ge", 0.625, 0.875, 0.2171], ["Ge", 0.875, 0.625, 0.2171], ["Ge", 0.0, 0.25, 0.1736], ["Ge", 0.25, 0.0, 0.1736], ["Ge", 0.0, 0.75, 0.1736], ["Ge", 0.25, 0.5, 0.1736], ["Ge", 0.5, 0.25, 0.1736], ["Ge", 0.75, 0.0, 0.1736], ["Ge", 0.5, 0.75, 0.1736], ["Ge", 0.75, 0.5, 0.1736], ["Ge", 0.125, 0.125, 0.1302], ["Ge", 0.375, 0.375, 0.1302], ["Ge", 0.125, 0.625, 0.1302], ["Ge", 0.375, 0.875, 0.1302], ["Ge", 0.625, 0.125, 0.1302], ["Ge", 0.875, 0.375, 0.1302], ["Ge", 0.625, 0.625, 0.1302], ["Ge", 0.875, 0.875, 0.1302], ["Ge", 0.0004, 0.998, 0.0863], ["Ge", 0.2562, 0.2425, 0.0859], ["Ge", 0.0027, 0.4951, 0.0853], ["Ge", 0.2505, 0.749, 0.0849], ["Ge", 0.5008, 0.0016, 0.0844], ["Ge", 0.7515, 0.2468, 0.0836], ["Ge", 0.5025, 0.5012, 0.0875], ["Ge", 0.7515, 0.7486, 0.0867], ["Ge", 0.1288, 0.3654, 0.043], ["Ge", 0.3801, 0.1204, 0.0364], ["Ge", 0.1157, 0.866, 0.0415], ["Ge", 0.389, 0.6329, 0.0431], ["Ge", 0.6179, 0.3737, 0.0431], ["Ge", 0.8849, 0.1222, 0.0399], ["Ge", 0.6333, 0.8782, 0.0428], ["Ge", 0.8675, 0.6133, 0.0439], ["Ge", 0.0317, 0.2217, 0.9948], ["Ge", 0.2286, 0.0026, 0.0002], ["Ge", 0.9719, 0.7475, 0.9983], ["Ge", 0.2719, 0.4888, 0.007], ["Ge", 0.4726, 0.2849, 0.9961], ["Ge", 0.7728, 0.982, 0.9971], ["Ge", 0.5375, 0.7364, 0.9976], ["Ge", 0.7285, 0.5065, 0.9986], ["O", 0.2384, 0.6766, 0.819], ["Al", 0.0713, 0.2081, 0.8255], ["O", 0.8821, 0.0616, 0.8491], ["O", 0.7414, 0.2139, 0.5786], ["O", 0.6695, 0.1311, 0.8307], ["O", 0.7521, 0.5357, 0.6297], ["Ta", 0.6211, 0.7363, 0.8627], ["Al", 0.8039, 0.1954, 0.8516], ["O", 0.6855, 0.6866, 0.6916], ["O", 0.3961, 0.3358, 0.8738], ["O", 0.0426, 0.6279, 0.5667], ["O", 0.4991, 0.5576, 0.6597], ["O", 0.29, 0.2685, 0.7743], ["O", 0.4262, 0.8403, 0.5463], ["O", 0.1306, 0.1082, 0.9798], ["Al", 0.7412, 0.0889, 0.6872], ["Al", 0.5432, 0.6358, 0.7051], ["O", 0.8591, 0.1582, 0.6658], ["Ta", 0.0733, 0.5596, 0.6995], ["O", 0.0844, 0.0641, 0.8077], ["O", 0.9296, 0.3677, 0.553], ["O", 0.0855, 0.9772, 0.895], ["O", 0.6867, 0.6674, 0.8178], ["O", 0.9151, 0.5123, 0.6888], ["Ta", 0.5572, 0.0823, 0.5213], ["Al", 0.3286, 0.1973, 0.8724], ["O", 0.148, 0.8848, 0.7505], ["Ta", 0.0247, 0.1403, 0.6711], ["Ta", 0.6913, 0.9372, 0.7521], ["O", 0.433, 0.3605, 0.7088], ["O", 0.5391, 0.4627, 0.8158], ["O", 0.6349, 0.6381, 0.4543], ["O", 0.9722, 0.9818, 0.7064], ["O", 0.0097, 0.4866, 0.4895], ["Ta", 0.862, 0.9447, 0.5101], ["O", 0.9564, 0.2728, 0.8582], ["O", 0.9953, 0.264, 0.9457], ["Al", 0.5511, 0.0405, 0.8424], ["O", 0.4889, 0.8333, 0.6262], ["O", 0.8016, 0.4928, 0.7784], ["O", 0.1406, 0.4237, 0.7168], ["Ta", 0.8393, 0.2444, 0.5351], ["Ta", 0.9877, 0.8607, 0.7414], ["O", 0.3427, 0.0408, 0.6267], ["O", 0.1726, 0.2305, 0.8676], ["O", 0.2506, 0.2869, 0.4868], ["O", 0.4669, 0.6696, 0.8566], ["O", 0.0651, 0.2727, 0.6395], ["Ta", 0.3233, 0.9297, 0.5179], ["O", 0.0482, 0.3203, 0.7891], ["O", 0.9764, 0.945, 0.4686], ["O", 0.3137, 0.5501, 0.8951], ["Ta", 0.9856, 0.9389, 0.8523], ["O", 0.1548, 0.6541, 0.739], ["O", 0.1082, 0.1838, 0.7178], ["Ta", 0.1654, 0.5815, 0.9153], ["Ta", 0.8252, 0.6436, 0.6689], ["O", 0.4813, 0.4643, 0.4806], ["O", 0.4035, 0.3387, 0.552], ["Al", 0.9212, 0.72, 0.5753], ["Ta", 0.6886, 0.5579, 0.5771], ["O", 0.4523, 0.9553, 0.7018], ["Al", 0.1757, 0.5898, 0.5964], ["O", 0.7112, 0.0201, 0.5206], ["O", 0.2116, 0.1995, 0.5762], ["Al", 0.2364, 0.9539, 0.8921], ["Al", 0.7343, 0.4111, 0.9056], ["O", 0.3662, 0.3922, 0.9783], ["O", 0.5747, 0.5275, 0.7436], ["O", 0.2335, 0.913, 0.8369], ["O", 0.9205, 0.8573, 0.5517], ["O", 0.5548, 0.3175, 0.6271], ["O", 0.553, 0.0517, 0.8999], ["O", 0.8193, 0.4599, 0.8633], ["O", 0.9737, 0.6844, 0.9482], ["O", 0.2776, 0.9224, 0.9564], ["Al", 0.3042, 0.2391, 0.534], ["O", 0.2071, 0.956, 0.556], ["Al", 0.8543, 0.7665, 0.9257], ["O", 0.1399, 0.6483, 0.4513], ["O", 0.6314, 0.6207, 0.9824], ["O", 0.5522, 0.2549, 0.9523], ["O", 0.9232, 0.1059, 0.5276], ["O", 0.1094, 0.7016, 0.882], ["Al", 0.6443, 0.1554, 0.9282], ["O", 0.8392, 0.8921, 0.772], ["O", 0.3503, 0.5102, 0.771], ["O", 0.5951, 0.8881, 0.8474], ["Al", 0.2086, 0.0542, 0.5988], ["O", 0.4912, 0.9665, 0.4797], ["O", 0.088, 0.4477, 0.9015], ["O", 0.0166, 0.8141, 0.8097], ["O", 0.7774, 0.8268, 0.4794], ["O", 0.715, 0.1203, 0.7398], ["O", 0.8096, 0.6354, 0.5512], ["O", 0.5706, 0.235, 0.5066], ["O", 0.3227, 0.0792, 0.9067], ["O", 0.7374, 0.0589, 0.9536], ["Al", 0.1757, 0.3243, 0.6076], ["O", 0.9548, 0.7228, 0.7082], ["O", 0.2692, 0.8451, 0.4723], ["Ta", 0.3065, 0.6619, 0.7617], ["Al", 0.6589, 0.5411, 0.7888], ["Ta", 0.4792, 0.981, 0.6482], ["Al", 0.5192, 0.3785, 0.5223], ["Al", 0.434, 0.7359, 0.5879], ["O", 0.7316, 0.2531, 0.897], ["O", 0.6517, 0.427, 0.5458], ["Al", 0.1578, 0.2997, 0.7491], ["O", 0.4829, 0.0265, 0.9832], ["O", 0.1929, 0.5847, 0.9726], ["O", 0.3018, 0.6659, 0.5896], ["O", 0.1506, 0.4443, 0.5737], ["O", 0.3617, 0.8535, 0.8903], ["Ta", 0.4592, 0.4837, 0.868], ["O", 0.097, 0.0373, 0.634], ["Al", 0.4012, 0.1639, 0.7815], ["O", 0.6422, 0.1079, 0.4437], ["O", 0.1337, 0.113, 0.448], ["O", 0.6172, 0.0959, 0.6522], ["O", 0.8901, 0.8407, 0.8818], ["Al", 0.2037, 0.9778, 0.7888], ["Ta", 0.4444, 0.957, 0.9356], ["O", 0.8557, 0.8528, 0.9747], ["O", 0.3326, 0.0292, 0.7652], ["Al", 0.4676, 0.4085, 0.7603], ["O", 0.5842, 0.8174, 0.7492], ["O", 0.5125, 0.8059, 0.9496], ["O", 0.7847, 0.4478, 0.9539], ["O", 0.5406, 0.0843, 0.5783], ["O", 0.7246, 0.9372, 0.6968], ["O", 0.7978, 0.2798, 0.8037], ["Al", 0.0577, 0.2974, 0.8998], ["O", 0.5917, 0.4792, 0.8986], ["O", 0.3858, 0.8031, 0.7886], ["Al", 0.0847, 0.6835, 0.8287], ["O", 0.5574, 0.649, 0.5758], ["Al", 0.446, 0.9143, 0.7556], ["O", 0.881, 0.7364, 0.6265], ["Al", 0.337, 0.7857, 0.8416], ["Ta", 0.4427, 0.4054, 0.6557], ["Ta", 0.9048, 0.4266, 0.8158], ["O", 0.4158, 0.1259, 0.8344], ["Al", 0.618, 0.1907, 0.6085], ["O", 0.7948, 0.2754, 0.48], ["Al", 0.0282, 0.4837, 0.542], ["O", 0.7185, 0.7134, 0.9081], ["O", 0.0121, 0.5534, 0.8166], ["O", 0.5491, 0.0146, 0.7814], ["O", 0.3696, 0.0963, 0.5212], ["Al", 0.6718, 0.2059, 0.7829], ["O", 0.404, 0.6965, 0.7174], ["O", 0.2935, 0.3854, 0.6346], ["O", 0.1297, 0.5891, 0.6483], ["O", 0.5287, 0.2623, 0.7724]]}, "structure_after_r2scan": {"lattice_angstrom": [[11.361, 0.0, 0.0], [0.0, 11.361, 0.0], [0.0, 0.0, 32.714]], "sites_fractional": [["Ge", 0.026, 0.0198, 0.4273], ["Ge", 0.2242, 0.2327, 0.4392], ["Ge", 0.033, 0.5279, 0.44], ["Ge", 0.2305, 0.7459, 0.4297], ["Ge", 0.5254, 0.0176, 0.4299], ["Ge", 0.7323, 0.2348, 0.431], ["Ge", 0.5332, 0.5198, 0.4348], ["Ge", 0.7281, 0.7381, 0.435], ["Ge", 0.1255, 0.3783, 0.3948], ["Ge", 0.3756, 0.1356, 0.3945], ["Ge", 0.1245, 0.8767, 0.385], ["Ge", 0.3816, 0.6268, 0.3947], ["Ge", 0.6277, 0.3788, 0.389], ["Ge", 0.8801, 0.133, 0.3899], ["Ge", 0.6251, 0.8706, 0.3886], ["Ge", 0.8798, 0.6264, 0.3967], ["Ge", 0.0038, 0.2574, 0.3472], ["Ge", 0.2572, 0.0059, 0.3474], ["Ge", 0.9951, 0.7469, 0.347], ["Ge", 0.2538, 0.5005, 0.3497], ["Ge", 0.4994, 0.2529, 0.3474], ["Ge", 0.7538, 0.0014, 0.3477], ["Ge", 0.4971, 0.7484, 0.3468], ["Ge", 0.758, 0.5036, 0.3483], ["Ge", 0.125, 0.125, 0.3039], ["Ge", 0.375, 0.375, 0.3039], ["Ge", 0.125, 0.625, 0.3039], ["Ge", 0.375, 0.875, 0.3039], ["Ge", 0.625, 0.125, 0.3039], ["Ge", 0.875, 0.375, 0.3039], ["Ge", 0.625, 0.625, 0.3039], ["Ge", 0.875, 0.875, 0.3039], ["Ge", 0.0, 0.0, 0.2605], ["Ge", 0.25, 0.25, 0.2605], ["Ge", 0.0, 0.5, 0.2605], ["Ge", 0.25, 0.75, 0.2605], ["Ge", 0.5, 0.0, 0.2605], ["Ge", 0.75, 0.25, 0.2605], ["Ge", 0.5, 0.5, 0.2605], ["Ge", 0.75, 0.75, 0.2605], ["Ge", 0.125, 0.375, 0.2171], ["Ge", 0.375, 0.125, 0.2171], ["Ge", 0.125, 0.875, 0.2171], ["Ge", 0.375, 0.625, 0.2171], ["Ge", 0.625, 0.375, 0.2171], ["Ge", 0.875, 0.125, 0.2171], ["Ge", 0.625, 0.875, 0.2171], ["Ge", 0.875, 0.625, 0.2171], ["Ge", 0.0, 0.25, 0.1736], ["Ge", 0.25, 0.0, 0.1736], ["Ge", 0.0, 0.75, 0.1736], ["Ge", 0.25, 0.5, 0.1736], ["Ge", 0.5, 0.25, 0.1736], ["Ge", 0.75, 0.0, 0.1736], ["Ge", 0.5, 0.75, 0.1736], ["Ge", 0.75, 0.5, 0.1736], ["Ge", 0.125, 0.125, 0.1302], ["Ge", 0.375, 0.375, 0.1302], ["Ge", 0.125, 0.625, 0.1302], ["Ge", 0.375, 0.875, 0.1302], ["Ge", 0.625, 0.125, 0.1302], ["Ge", 0.875, 0.375, 0.1302], ["Ge", 0.625, 0.625, 0.1302], ["Ge", 0.875, 0.875, 0.1302], ["Ge", 0.9982, 0.9986, 0.0869], ["Ge", 0.2518, 0.2461, 0.0867], ["Ge", 0.0002, 0.4962, 0.0857], ["Ge", 0.2495, 0.7487, 0.086], ["Ge", 0.5019, 0.0005, 0.085], ["Ge", 0.7513, 0.2466, 0.0849], ["Ge", 0.5007, 0.5039, 0.0877], ["Ge", 0.7481, 0.7503, 0.0863], ["Ge", 0.123, 0.3659, 0.0426], ["Ge", 0.3777, 0.1247, 0.041], ["Ge", 0.1154, 0.8668, 0.0434], ["Ge", 0.3838, 0.6337, 0.0425], ["Ge", 0.6183, 0.3736, 0.045], ["Ge", 0.8808, 0.1208, 0.0401], ["Ge", 0.6277, 0.877, 0.0401], ["Ge", 0.8643, 0.614, 0.0437], ["Ge", 0.0287, 0.2173, 0.9955], ["Ge", 0.2314, 0.0059, 0.0058], ["Ge", 0.9719, 0.7498, 0.0007], ["Ge", 0.2696, 0.4852, 0.0081], ["Ge", 0.4733, 0.2815, 0.9998], ["Ge", 0.7702, 0.9813, 0.9966], ["Ge", 0.5306, 0.7332, 0.9951], ["Ge", 0.7234, 0.5053, 0.9996], ["O", 0.2208, 0.675, 0.8198], ["Al", 0.082, 0.2155, 0.8215], ["O", 0.8583, 0.0538, 0.8484], ["O", 0.7235, 0.2189, 0.5844], ["O", 0.6492, 0.1284, 0.8317], ["O", 0.7392, 0.5348, 0.6251], ["Ta", 0.601, 0.7294, 0.8747], ["Al", 0.7897, 0.193, 0.8506], ["O", 0.6814, 0.6813, 0.69], ["O", 0.3949, 0.3268, 0.876], ["O", 0.029, 0.6259, 0.5655], ["O", 0.4868, 0.5716, 0.664], ["O", 0.2309, 0.2435, 0.7844], ["O", 0.4181, 0.8511, 0.5476], ["O", 0.1378, 0.1119, 0.9835], ["Al", 0.7185, 0.0935, 0.6896], ["Al", 0.5338, 0.6584, 0.7097], ["O", 0.8413, 0.1609, 0.6704], ["Ta", 0.0619, 0.5576, 0.6976], ["O", 0.0709, 0.0633, 0.8085], ["O", 0.9046, 0.3724, 0.5528], ["O", 0.0733, 0.9804, 0.8934], ["O", 0.6659, 0.6703, 0.8274], ["O", 0.906, 0.5069, 0.6859], ["Ta", 0.5448, 0.0628, 0.5298], ["Al", 0.3196, 0.1925, 0.8753], ["O", 0.1365, 0.8815, 0.7498], ["Ta", 0.0058, 0.1392, 0.6695], ["Ta", 0.6745, 0.9237, 0.7495], ["O", 0.4243, 0.3703, 0.7116], ["O", 0.5279, 0.4616, 0.817], ["O", 0.6309, 0.6292, 0.4554], ["O", 0.9601, 0.9744, 0.7056], ["O", 0.0044, 0.4816, 0.4893], ["Ta", 0.8421, 0.9458, 0.5103], ["O", 0.9484, 0.2648, 0.8557], ["O", 0.9872, 0.2485, 0.9457], ["Al", 0.5364, 0.0318, 0.844], ["O", 0.4776, 0.8359, 0.6266], ["O", 0.7842, 0.5012, 0.7809], ["O", 0.1306, 0.4208, 0.7155], ["Ta", 0.7926, 0.2659, 0.5348], ["Ta", 0.977, 0.8522, 0.7396], ["O", 0.3182, 0.0344, 0.6307], ["O", 0.1658, 0.2326, 0.8688], ["O", 0.2421, 0.2845, 0.4886], ["O", 0.4461, 0.6627, 0.8606], ["O", 0.0533, 0.2738, 0.6403], ["Ta", 0.3104, 0.9308, 0.517], ["O", 0.0196, 0.3221, 0.7864], ["O", 0.9644, 0.9587, 0.4718], ["O", 0.2926, 0.5338, 0.895], ["Ta", 0.9716, 0.9411, 0.851], ["O", 0.1341, 0.6469, 0.7412], ["O", 0.0897, 0.1782, 0.7165], ["Ta", 0.1465, 0.5749, 0.9166], ["Ta", 0.8163, 0.6386, 0.6653], ["O", 0.4881, 0.4356, 0.4761], ["O", 0.4098, 0.3274, 0.5511], ["Al", 0.9102, 0.7234, 0.5725], ["Ta", 0.6772, 0.5571, 0.5732], ["O", 0.4437, 0.9546, 0.7028], ["Al", 0.1638, 0.5915, 0.5947], ["O", 0.6802, 0.975, 0.5318], ["O", 0.2059, 0.2018, 0.5785], ["Al", 0.2224, 0.953, 0.8883], ["Al", 0.721, 0.4071, 0.9068], ["O", 0.365, 0.3855, 0.9814], ["O", 0.5615, 0.544, 0.7478], ["O", 0.2248, 0.9108, 0.835], ["O", 0.9144, 0.863, 0.5507], ["O", 0.5415, 0.3328, 0.6296], ["O", 0.5356, 0.0579, 0.9008], ["O", 0.8075, 0.4533, 0.8649], ["O", 0.9786, 0.685, 0.9506], ["O", 0.2829, 0.9201, 0.9644], ["Al", 0.2975, 0.2382, 0.5355], ["O", 0.1949, 0.9573, 0.5556], ["Al", 0.8577, 0.7649, 0.9273], ["O", 0.1357, 0.6415, 0.4516], ["O", 0.6143, 0.608, 0.9839], ["O", 0.5534, 0.2516, 0.9561], ["O", 0.8596, 0.1176, 0.5229], ["O", 0.0933, 0.6952, 0.8824], ["Al", 0.6355, 0.15, 0.9288], ["O", 0.8219, 0.877, 0.768], ["O", 0.3334, 0.501, 0.7744], ["O", 0.5698, 0.8796, 0.8587], ["Al", 0.1929, 0.0535, 0.5987], ["O", 0.4797, 0.9719, 0.4811], ["O", 0.0655, 0.4417, 0.9046], ["O", 0.0027, 0.8136, 0.8091], ["O", 0.7697, 0.8261, 0.4774], ["O", 0.6886, 0.1112, 0.7427], ["O", 0.793, 0.6444, 0.5492], ["O", 0.5936, 0.2124, 0.5156], ["O", 0.3082, 0.071, 0.908], ["O", 0.734, 0.0525, 0.952], ["Al", 0.1663, 0.3266, 0.6094], ["O", 0.9456, 0.7168, 0.7052], ["O", 0.2607, 0.8359, 0.4738], ["Ta", 0.2879, 0.6532, 0.7634], ["Al", 0.6449, 0.5533, 0.7936], ["Ta", 0.4628, 0.9846, 0.6482], ["Al", 0.5238, 0.3594, 0.5196], ["Al", 0.4237, 0.7392, 0.5876], ["O", 0.7203, 0.2498, 0.8971], ["O", 0.6558, 0.4176, 0.5422], ["Al", 0.1268, 0.2974, 0.7474], ["O", 0.4933, 0.0103, 0.9818], ["O", 0.1895, 0.577, 0.9728], ["O", 0.2902, 0.6695, 0.5882], ["O", 0.1371, 0.4426, 0.5743], ["O", 0.3331, 0.8429, 0.8931], ["Ta", 0.4449, 0.4798, 0.8693], ["O", 0.0735, 0.0373, 0.6311], ["Al", 0.3683, 0.1664, 0.7849], ["O", 0.6493, 0.1052, 0.4456], ["O", 0.143, 0.1008, 0.4498], ["O", 0.5927, 0.1104, 0.6576], ["O", 0.8877, 0.8369, 0.8827], ["Al", 0.188, 0.9766, 0.7879], ["Ta", 0.4335, 0.9503, 0.936], ["O", 0.8581, 0.8525, 0.9761], ["O", 0.3216, 0.0268, 0.7657], ["Al", 0.4641, 0.4199, 0.7623], ["O", 0.568, 0.798, 0.7425], ["O", 0.5088, 0.793, 0.944], ["O", 0.7749, 0.443, 0.9547], ["O", 0.5193, 0.0804, 0.5873], ["O", 0.7078, 0.9394, 0.6944], ["O", 0.7727, 0.281, 0.8037], ["Al", 0.0419, 0.2899, 0.8991], ["O", 0.5802, 0.4854, 0.8995], ["O", 0.3755, 0.7929, 0.7896], ["Al", 0.0669, 0.681, 0.8295], ["O", 0.5416, 0.643, 0.5749], ["Al", 0.4292, 0.9066, 0.756], ["O", 0.8709, 0.7355, 0.624], ["Al", 0.324, 0.7786, 0.8428], ["Ta", 0.431, 0.4205, 0.6586], ["Ta", 0.8876, 0.4241, 0.8159], ["O", 0.3989, 0.1183, 0.8355], ["Al", 0.5978, 0.1999, 0.6128], ["O", 0.7772, 0.3036, 0.4768], ["Al", 0.0143, 0.4788, 0.5416], ["O", 0.7203, 0.7088, 0.9139], ["O", 0.9961, 0.5497, 0.8181], ["O", 0.542, 0.9822, 0.786], ["O", 0.3615, 0.0954, 0.5245], ["Al", 0.6466, 0.2029, 0.7847], ["O", 0.3794, 0.693, 0.7187], ["O", 0.283, 0.3928, 0.636], ["O", 0.1219, 0.5916, 0.6473], ["O", 0.4979, 0.2599, 0.7749]]}, "definitions": "The barrier for holes is the channel's valence edge less the insulator's, and that for electrons is the insulator's conduction edge less the channel's. By our own rule, the glass's valence edge passes over one filled level for every 20 anions, which in oxides usually puts it 0.2 to 0.7 eV under the highest, and with nitrogen can put it further. Its conduction edge passes over up to as many empty levels that are spread over fewer than ten atoms.", "run_times": ["r²SCAN and HSE06 on the channel's crystal in our DFT code (8 atoms): 44 s on 16 vCPUs (Intel Xeon).", "melt, quench and vibrations of the glass with PET-MAD, 6 runs (110 atoms): 2,132 to 2,252 s each on 4 vCPUs (AMD EPYC).", "r²SCAN relaxation of the glass in our DFT code, 6 runs (110 atoms): 205 to 323 s each on 16 vCPUs (AMD EPYC, Intel Xeon).", "levels of the glass in our DFT code, once with HSE06 and twice with dielectric-dependent PBE0, 6 runs (110 atoms): 183 to 778 s each on 16 vCPUs (AMD EPYC, Intel Xeon).", "melt and quench of the insulator on the channel with PET-MAD, 10 runs (243 atoms): 1,032 to 1,824 s each on 16 vCPUs (AMD EPYC).", "r²SCAN relaxation of the stack in our DFT code, 10 runs (243 atoms): 218 to 941 s each on 16 vCPUs (AMD EPYC, Intel Xeon)."]}